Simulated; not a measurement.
{"formula": "MgIr3Ga2", "space_group": "P4/mmm", "property": "Bader charges", "method": {"name": "r²SCAN, with Bader's analysis of the density", "program": "our DFT code", "known_error": "In our tests on over 100 crystals, our DFT code's and VASP's mean charges of an element differed by 0.01 e in the median, and by about 0.3 e at most, in perchlorates, where our DFT code's match a calculation with all the electrons."}, "notes": ["Sites are numbered by element in the order of the structure's list, and are given only where an element's atoms differ by 0.05 e or more.", "A Bader charge is not an oxidation state: in a salt it's usually smaller, and in an alloy it also counts how the atoms share the space.", "Our own script averages the atoms' charges, and gives any maximum of the density on a bond between two like atoms of a non-metal or metalloid to those atoms.", "Electrons between the atoms, as in an electride, count as an atom's unless the density has a maximum there.", "The values leave out spin–orbit coupling."], "structure": {"cell": {"a": 3.039, "c": 9.136}, "sites": [["Mg", "1a", 0, 0, 0], ["Ir", "1d", 0.5, 0.5, 0.5], ["Ir", "2h", 0.5, 0.5, 0.1779], ["Ga", "2g", 0, 0, 0.3306]], "relaxed_in": "r²SCAN", "starting_structure": "a calculated one from the Alexandria database"}, "values": {"mean_charges_e": {"Mg": 1.63, "Ir": -1.13, "Ga": 0.89}, "charges_of_unlike_sites_e": {"Ir1": -0.85, "Ir2": -1.28}, "mean_basin_volumes_Å3": {"Mg": 4.8, "Ir": 20.1, "Ga": 9.7}}, "ground_state": {"method": "r²SCAN", "program": "our DFT code", "energy_above_hull_meV_per_atom": 16, "magnetic_order": "none"}, "run_times": {"this_property": ["Our DFT code, r²SCAN single point with Bader charges (6 atoms, 1,014 k-points): 16 s on 4 vCPUs (AMD EPYC)."]}}